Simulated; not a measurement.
{"formula": "Cr3B4", "space_group": "Immm", "property": "surface energy and work function", "of": {"face": "(1 1 2)", "termination": "B, with CrB at 0.17 Å beneath it as cut"}, "method": {"name": "r²SCAN on a slab", "program": "dft"}, "notes": ["The cut breaks 41.9 Cr–B (2.16 to 2.37 Å), 34.9 Cr–Cr (2.67 to 3.07 Å) and 7.0 B–B (1.73 Å) bonds per nm², for the two new faces together.", "The slab is bare and stoichiometric. A learned potential (PET-OMat) chose its cut and starting positions, from which r²SCAN relaxed it.", "The remaining notes are on the crystal's structure and ground state.", "r²SCAN puts the magnetic metals Cr, Fe and Co too low in energy beside many of their compounds, so one that has been made can seem unstable, most of all where that element is among its competing phases.", "r²SCAN can give a metal moments that are too large, or that the real one lacks, and can choose the wrong order."], "caution": "Some of these results are doubtful; see the notes after them.", "structure": {"cell": {"a": 2.913, "b": 3.066, "c": 12.849}, "sites": [["Cr", "2a", 0, 0, 0], ["Cr", "4j", 0.5, 0, 0.1853], ["B", "4i", 0, 0, 0.4337], ["B", "4j", 0.5, 0, 0.3592]], "relaxed_in": "r²SCAN", "starting_structure": "a measured one from the Crystallography Open Database", "slab": {"atoms": 84, "thickness_A": 12.0, "surface_cell": {"a": 8.02, "b": 7.96, "gamma": 63.9}}}, "values": {"surface_energy_J_per_m2": null, "work_function_eV": null}, "ground_state": {"method": "r²SCAN", "program": "dft", "energy_above_hull_meV_per_atom": 11, "magnetic_order": "antiferromagnetic"}, "notes_on_the_results": {"notes": ["The slab, or the cell that it's set against, may not have kept the crystal's state of spins and orbitals. So its figures are unreliable, and none is given as a value.", "The remaining notes are on the crystal's structure and ground state.", "In its magnetic order, a distortion strains the crystal by up to 0.5%, which is averaged out in the structure that is given."], "on_the_method": {"known_error": "None applies, since it gives no value."}}, "run_times": {"this_property": ["The learned potential PET-OMat, screening and relaxations of candidate slabs, 4 runs: from 32 s (at most 96 atoms, 1 face) to 1.9 min (at most 96 atoms, 11 faces) on 16 vCPUs, summing to 4.5 min.", "r²SCAN relaxation in a fixed cell, 4 runs (spin-polarised, cell with vacuum): from 8.4 min (28 atoms, 84 k-points, 6 steps) to 36 min (56 atoms, 42 k-points, 5 steps) on 16 vCPUs, summing to 1.8 h.", "r²SCAN single point, 7 runs (spin-polarised): from 3.0 min (28 atoms, 180 k-points, cell with vacuum) to 32 min (56 atoms, 90 k-points, cell with vacuum) on 16 vCPUs, summing to 97 min.", "Together these used 56 vCPU-hours.", "These runs were for 4 cuts of its faces together."]}}